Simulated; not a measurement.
{"formula": "AlVO4", "space_group": "P-1", "property": "point defect", "of": {"defect": "interstitial H"}, "method": {"name": "r²SCAN supercell at one k-point, searched from several starting structures in PBEsol, corrected for its size, and set against HSE06's band edges", "program": "VASP 6.6.1, with our DFT code for the band edges and the permittivity, and pydefect 0.10.1 for the correction", "known_error": "This sort of defect wasn't checked systematically, but donors' levels deeper than 0.1 eV were 0.4 eV from measured ones on average, and anion vacancies' 0.6 eV; formation energies were 0.5 eV off for Schottky and Frenkel pairs, nearly all in halides, and a like calculation of neutral oxygen vacancies was 0.8 eV off."}, "notes": ["Charges from +1 to −1 were calculated, in a supercell of 108 atoms whose images lie 10.7 Å apart. There, at one mean-value k-point, away from Γ, VASP relaxed eleven defect structures with PBEsol, and then, with r²SCAN, the best at each charge that the defect held. A relaxation stops, often at its first step in the second functional, once it is predicted to gain under 4 meV more in the first or 8 meV in the second, and that gain is counted. One that runs out of steps may have up to 50 meV left. The size correction (after Kumagai and Oba) uses a static permittivity of 7.8 to 9.4 by axis.", "Only its likeliest places were calculated, so a lower one may have been missed. Only the nearest neighbours are listed, so longer bonds may be left out. In such a compound of V, HSE06's gap may be too wide as well as too narrow, and the levels' depths err with it. The edges' error also passes into the formation energies of charged states, and of those with a shallow or localised carrier.", "The remaining notes are on the crystal's structure and ground state.", "In our tests on thirteen oxides of pentavalent V, the gap in r²SCAN was from 13% narrower than the measured one to 30% wider, and more often wider."], "values": {"host_band_gap_eV": 4.72, "stable_charges": [1, 0], "transition_levels": [{"charges": "+1/0", "above_valence_band_eV": 3.26, "below_conduction_band_eV": 1.46}], "formation_energy_with_fermi_level_at_valence_band_top_eV": {"+1": -2.18, "0": 1.08, "-1": 6.45}, "formation_energy_with_fermi_level_in_mid_gap_eV": 0.17, "growth_for_these_energies": {"favours_the_defect": "most", "chemical_potentials_from_elements_at_0_K_eV": {"H": -0.72}, "in_equilibrium_with": ["solid V₉O₁₇", "solid V₆O₁₃ from the Materials Project", "solid AlO(OH) from the Materials Project"]}, "unpaired_electrons": {"+1": 0, "0": 1}, "capture_of_a_carrier": {"charge_before": 0, "captures": "hole", "zero_phonon_line_eV": 3.26, "relaxation_energy_eV": 1.07, "mean_phonon_energy_meV": 85, "huang_rhys_factor": 12.6, "classical_barrier_to_nonradiative_capture_eV": 1.13, "emission_peak_if_radiative_eV": 2.2, "emission_width_at_300_K_eV": 0.73}}, "structure": {"cell": {"a": 6.523, "b": 7.744, "c": 9.12, "alpha": 96.21, "beta": 107.21, "gamma": 101.43}, "sites": [["Al", "2i", 0.0372, 0.1926, 0.4924], ["Al", "2i", 0.2509, 0.8003, 0.0918], ["Al", "2i", 0.4609, 0.383, 0.7101], ["V", "2i", 0.0029, 0.4963, 0.7552], ["V", "2i", 0.196, 0.1002, 0.8438], ["V", "2i", 0.4831, 0.1997, 0.3751], ["O", "2i", 0.0426, 0.2007, 0.9255], ["O", "2i", 0.0492, 0.0233, 0.6427], ["O", "2i", 0.0492, 0.349, 0.3522], ["O", "2i", 0.1553, 0.3684, 0.6741], ["O", "2i", 0.1594, 0.5976, 0.9319], ["O", "2i", 0.2486, 0.6353, 0.2365], ["O", "2i", 0.2529, 0.7972, 0.5326], ["O", "2i", 0.2577, 0.935, 0.9342], ["O", "2i", 0.3546, 0.2267, 0.5239], ["O", "2i", 0.3582, 0.0093, 0.246], ["O", "2i", 0.4562, 0.2427, 0.8612], ["O", "2i", 0.4778, 0.3818, 0.2852]], "relaxed_in": "r²SCAN", "starting_structure": "a calculated one from the Materials Project"}, "ground_state": {"method": "r²SCAN", "program": "our DFT code", "energy_above_hull_meV_per_atom": 0, "magnetic_order": "none"}, "notes_on_the_results": {"notes": ["Aligned by the mean electrostatic potential, HSE06's valence-band top lies 0.73 eV below r²SCAN's, and its conduction-band bottom 0.53 eV above r²SCAN's, whose gap is 3.45 eV with the supercell's settings. Unless it is said below, a deep level stays put while those edges move, so its depth changes by that edge's shift.", "At a charge of +1, it has 1 O at 1.00 Å. At a charge of 0, with one unpaired electron and 85% of the atoms' spin on one V, it has 1 O at 0.99 Å.", "At a charge of −1 it or the atoms near it can rearrange, but the best such structure that was found misses being stable by 0.65 eV where it comes nearest: it has 1 V at 1.88 Å, 2 Al at 1.95 to 2.27 Å and 2 O at 2.24 to 2.27 Å.", "From H₂ gas at 1000 K and 1 bar, whatever else that would form, H⁺ costs −2.20 eV with the Fermi level at the valence-band top.", "At a charge of 0 the defect can capture a hole from the valence-band top, which frees 3.26 eV. The atoms then move, by 1.5 amu^½ Å in mass-weighted distance, and give 1.07 eV to phonons, so the emission peaks at 2.20 eV. Of that relaxation, 0.27 eV is the correction for the cell's size, mostly for the ions' polarisation beyond it. The motion and its forces are only those within the cell. By the forces that set off that motion, the phonons' mean energy is 85 meV, and so the Huang–Rhys factor is 13. That makes the band 0.71 eV wide at half its height in the cold, and 0.73 eV at 300 K. The two states' parabolas cross 1.1 eV up, which is the classical barrier to capture without light. Any error in HSE06's gap passes into these energies. Stiff modes rule the phonons' mean energy, so the Huang–Rhys factor is a lower bound. The hole is taken from its band's edge, though by this method it first traps itself in this crystal, by 0.53 eV, which would lower the zero-phonon line by as much. In our tests in GaN, this method's emission peaks were 0.15 to 0.9 eV too low.", "H₂ and O₂ are taken as no richer than at 1000 K and 1 bar, and all else is at 0 K. Steam and hydrogen's other gaseous compounds are counted only as solids at 0 K, so in a crystal that hydrogen reduces easily the true formation energy is higher. With the Fermi level less than 2.18 eV above the valence-band top its energy is below zero, so it would form until it had pushed the Fermi level back."]}, "run_times": {"this_property": ["Our DFT code, r²SCAN single point (36 atoms, 24 k-points): 8 s on 16 vCPUs (AMD EPYC).", "Our DFT code, HSE06 single point with band energies (36 atoms, 12 k-points, bands at 4 k-points): 3.2 min on 16 vCPUs (AMD EPYC).", "Our DFT code, r²SCAN single point with band energies (36 atoms, 60 k-points, bands at 4 k-points): 13 s on 16 vCPUs (AMD EPYC).", "Our DFT code, r²SCAN DFPT Γ-point phonons, permittivity and Born charges with their ground state (36 atoms, 24 k-points, further k-points of its own for the field's response): 1.7 min on 16 vCPUs (AMD EPYC).", "pydefect, finite-size charge corrections, 13 runs: 2 to 3 s each on 4 vCPUs (Intel Xeon), summing to 27 s.", "Its runs, timed or not, include those on the perfect crystal, and any on an element, but not those behind its hull of competing phases."]}}